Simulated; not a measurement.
{"formula": "Be4TeO7", "space_group": "F-43m", "property": "dielectric response", "method": {"name": "r²SCAN perturbation theory, at 0 K", "program": "dft", "known_error": "In our tests against measurements, in r²SCAN, electronic permittivities of main-group and closed-shell compounds were typically 4% too high (65 crystals), and static ones under 20 were 4% off (85, mostly measured at room temperature)."}, "notes": ["The indices and the reflectance, at normal incidence, hold well below the gap and above the vibrations, and the polarisability is by Clausius and Mossotti's relation.", "Tensors have x along a and y in the plane of a and b, and a Born tensor is that of the atom at its site's listed position, with a row for each direction of the field. An element's sites are numbered in the structure's order.", "The listed frequencies are harmonic, at Γ and transverse, with each degenerate set given once. Stability away from Γ wasn't calculated.", "The static permittivity is for a cell that keeps its shape, so it leaves out any part from a piezoelectric strain.", "The values leave out spin–orbit coupling.", "The remaining notes are on the crystal's structure and ground state.", "The gap in r²SCAN is typically 20 to 30% too narrow, by our tests."], "values": {"static_permittivity": 7.1, "electronic_permittivity": 3.13, "ionic_permittivity": 3.97, "refractive_index": 1.77, "principal_refractive_indices": [1.77, 1.77, 1.77], "birefringence": 0.0, "reflectance_below_the_gap": 0.077, "electronic_polarisability_Å3_per_formula_unit": 10.8, "static_permittivity_tensor": [[7.1, 0, 0], [0, 7.1, 0], [0, 0, 7.1]], "electronic_permittivity_tensor": [[3.13, 0, 0], [0, 3.13, 0], [0, 0, 3.13]], "born_charges_e": [{"site": "Be", "mean": 1.98, "tensor": [[1.98, -0.19, -0.19], [-0.19, 1.98, -0.19], [-0.19, -0.19, 1.98]]}, {"site": "Te", "mean": 4.96}, {"site": "O1", "mean": -1.75}, {"site": "O2", "mean": -1.85, "tensor": [[-2.53, 0, 0], [0, -1.52, -0.46], [0, -0.46, -1.52]]}], "infrared_active_frequencies_cm-1": [321, 396, 673, 730, 764, 808], "permittivity_that_each_adds": [0.51, 0.8, 0.5, 1.04, 0.94, 0.17], "other_optical_frequencies_cm-1": [178, 396, 579, 669, 747, 814, 986], "highest_polar_longitudinal_frequency_cm-1": 1022}, "structure": {"cell": {"a": 7.581}, "sites": [["Be", "16e", 0.373, 0.373, 0.373], ["Te", "4a", 0, 0, 0], ["O", "4c", 0.25, 0.25, 0.25], ["O", "24f", 0.2533, 0, 0]], "relaxed_in": "r²SCAN", "starting_structure": "a measured one from the Crystallography Open Database"}, "ground_state": {"method": "r²SCAN", "program": "dft", "energy_above_hull_meV_per_atom": 0, "magnetic_order": "none"}, "notes_on_the_results": {"notes": ["Of the 3.97 that the ions add to the mean permittivity, 1.04 comes from the vibration at 730 cm⁻¹ (kinetic energy 68% Be and 29% O), 0.94 from that at 764 cm⁻¹ (80% O and 20% Be) and 0.80 from that at 396 cm⁻¹ (90% O). The lowest vibration that adds 0.1 or more is at 321 cm⁻¹ (43% O, 36% Te and 21% Be), and adds 0.51. The polar vibrations' mean frequency, weighted by what each adds and taken over inverse squares, is 514 cm⁻¹.", "The lowest optical vibration's kinetic energy is 95% O, and the highest one's 100% Be."]}, "run_times": {"this_property": ["r²SCAN DFPT Γ-point phonons, permittivity and Born charges with their ground state (12 atoms, 5×5×5 k-mesh, further k-points of its own for the field's response): 17 s on 16 vCPUs (AMD EPYC)."]}}